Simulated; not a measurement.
{"formula": "Hf3Ni2Zn", "space_group": "P4/mmm", "property": "orbital make-up of the electronic states", "method": {"name": "r²SCAN, with Löwdin's projections of the states", "program": "our DFT code", "known_error": "In our tests on 61 crystals, our DFT code and VASP agreed within 0.05 eV on a centre and 1 point on a share nine times in ten, but another choice of orbitals often changes a share by 10 to 60% of itself, and typically moves a centre by 0.1 eV, or by 0.3 for an early metal's d and 0.7 for a metal's p."}, "notes": ["Our DFT code projects the states on free atoms' orbitals, made orthogonal by Löwdin's method, and our own script averages over energy, so counts and shares are approximate.", "A shell's centre is the mean energy of the middle 80% of its filled states, over all its element's atoms, and its marks are the means around their 10% and 90% points. Its count includes its share of the bonds, so a formally empty shell has one too.", "In our tests against measurement (in arXiv:1505.05245 and arXiv:2007.11150), r²SCAN put the d states of Zn and Cd 1.6 to 3.2 eV too high.", "Energies are from the Fermi level, and states are counted down to −12 eV, or −17 for Hf 5d and Zn 3d. A shell may have gaps between its marks, so its centre is a mean and needn't be a level. Weight in a distant band can pull a mark far out, and the centre too.", "Densities of states are of both spins, and are converged to about 5%, except beside narrow peaks and in dips. Those at the Fermi level are averaged over about 0.1 eV, so beside a steep edge they take in its tail.", "The rest of the states lies in shells that aren't named, such as most elements' outer s, or in no orbital, as between the atoms. Most metals' empty p shells aren't projected on, so their neighbours' counts and shares take in part of that weight.", "These states are calculated without spin–orbit coupling, which would split Hf 5d."], "structure": {"cell": {"a": 3.185, "c": 9.716}, "sites": [["Hf", "1a", 0, 0, 0], ["Hf", "2g", 0, 0, 0.3218], ["Ni", "2h", 0.5, 0.5, 0.1651], ["Zn", "1d", 0.5, 0.5, 0.5]], "relaxed_in": "r²SCAN", "starting_structure": "a calculated one from the Alexandria database"}, "values": {"filled_shells": {"Hf 5d": {"electrons_per_atom": 3.3, "centre_eV": -2.5, "lower_mark_eV": -4.9, "upper_mark_eV": -0.3}, "Ni 3d": {"electrons_per_atom": 8.8, "centre_eV": -2.4, "lower_mark_eV": -3.4, "upper_mark_eV": -1.1}, "Zn 3d": {"electrons_per_atom": 9.9, "centre_eV": -7.46, "lower_mark_eV": -7.6, "upper_mark_eV": -7.2}}, "states_at_the_fermi_level_per_eV_per_atom": 0.86, "mean_states_per_eV_per_atom_in_ranges_from_the_fermi_level": {"−1.5 to 0 eV": 0.74, "−0.3 to 0 eV": 0.83, "0 to 0.3 eV": 0.85, "0 to 1.5 eV": 0.81}, "shares_at_the_fermi_level_percent": {"Hf 5d": 61, "Ni 3d": 26, "the rest": 13}, "states_at_the_fermi_level_per_eV_per_atom_of_its_element": {"Hf 5d": 1.05, "Ni 3d": 0.66, "Zn 3d": 0.02}}, "ground_state": {"method": "r²SCAN", "program": "our DFT code", "energy_above_hull_meV_per_atom": 100, "magnetic_order": "none"}, "notes_on_the_results": {"notes": ["Within 1.5 eV of the Fermi level the density of states, per eV and atom and averaged over about 0.1 eV, is highest (1.35) at +0.45 eV. It stays above half of that from −0.62 to +0.62 eV. Within 1.5 eV of the Fermi level it is lowest (0.39) at +0.75 eV."]}, "run_times": {"this_property": ["Our DFT code, r²SCAN single point with density of states (6 atoms, 484 k-points, 3,087-point k-mesh for the density of states): 28 s on 4 vCPUs (AMD EPYC)."]}}